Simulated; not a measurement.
{"formula": "Mn2Pd3O8", "space_group": "C2/m", "property": "electric field gradients and quadrupole couplings", "method": {"name": "r²SCAN+U (U = 1.7 eV on Mn)", "program": "dft", "known_error": "In our tests on 74 crystals, none a known magnet or with a U, 83 quadrupole couplings lay typically 10% from the measured ones, but small ones can be far off, and in four salts with nearly degenerate d orbitals Fe's Mössbauer splittings were mostly 1.6 to 3 times too large."}, "notes": ["The gradients are for atoms at rest. Vzz is the tensor's principal value of largest size. A coupling is the size of eQVzz/h, for the isotope's tabulated quadrupole moment Q (Stone, IAEA, INDC(NDS)-0833, 2021). A site's number counts its element's sites in the structure's order.", "The gradients are those of the magnetic state, whose order, uneven filling of the orbitals or slight distortion can give a site a gradient or an asymmetry that the structure's symmetry forbids. Where it makes a site's atoms differ, the largest is given. An NQR line leaves out the hyperfine field of that order, which would split it.", "The remaining notes are on the crystal's structure and ground state.", "In our tests on oxides of divalent Mn or Ni, the gap in r²SCAN with a U was mostly too narrow, by up to 1.8 eV.", "r²SCAN+U can choose the wrong magnetic order, or give one to a crystal that really has none."], "caution": "Some of these results are doubtful; see the notes after them.", "values": {"sites": {"Mn": {"Vzz_1e21_V_per_m2": 3.3, "asymmetry": 0.76, "Vzz_axis": "at 52° to its shortest bond (to O)", "isotope": "55Mn", "quadrupole_coupling_size_MHz": 26.4, "highest_NQR_line_MHz": 7.25}, "Pd1": {"Vzz_1e21_V_per_m2": null}, "Pd2": {"Vzz_1e21_V_per_m2": null}, "O1": {"Vzz_1e21_V_per_m2": -4.87, "asymmetry": 0.31, "isotope": "17O", "quadrupole_coupling_size_MHz": 3.01, "highest_NQR_line_MHz": 0.887}, "O2": {"Vzz_1e21_V_per_m2": -15.7, "asymmetry": 0.2, "isotope": "17O", "quadrupole_coupling_size_MHz": 9.72, "highest_NQR_line_MHz": 2.89}, "O3": {"Vzz_1e21_V_per_m2": -10.7, "asymmetry": 0.25, "isotope": "17O", "quadrupole_coupling_size_MHz": 6.64, "highest_NQR_line_MHz": 1.97}}}, "structure": {"cell": {"a": 10.185, "b": 5.988, "c": 5.169, "beta": 104.13}, "sites": [["Mn", "4i", 0.2918, 0, 0.8887], ["Pd", "2a", 0, 0, 0], ["Pd", "4h", 0, 0.2523, 0.5], ["O", "4i", 0.1034, 0, 0.3825], ["O", "4i", 0.3948, 0, 0.6021], ["O", "8j", 0.1186, 0.2267, 0.8742]], "relaxed_in": "r²SCAN+U (U = 1.7 eV on Mn)", "starting_structure": "a calculated one from the Alexandria database"}, "ground_state": {"method": "r²SCAN+U", "program": "dft", "energy_above_hull_meV_per_atom": 116, "magnetic_order": "antiferromagnetic"}, "notes_on_the_results": {"notes": ["In 10²¹ V/m², Vzz comes out as +2.27 (asymmetry 0.09) at Pd1 and +1.26 (asymmetry 0.32) at Pd2. That isn't given as a value, since it's what is left of large parts that cancel, on which our codes have disagreed.", "By Löwdin's projections, Mn's d orbitals hold 5.18 electrons, and dxy + dx²−y² − (dxz + dyz)/2 − dz² is +0.03, with z along the axis of Vzz. These counts move charge from anions to cations, so they compare only between sites with like neighbours, and to about 0.03 electron. A positive imbalance makes Vzz more positive, but uneven p orbitals, which aren't counted, often outweigh it."]}, "run_times": {"this_property": ["r²SCAN+U single point with electric field gradients (13 atoms, 297 k-points, spin-polarised): 44 s on 16 vCPUs (AMD EPYC).", "r²SCAN+U single point (13 atoms, 297 k-points, spin-polarised): 55 s on 16 vCPUs (AMD EPYC).", "Together these used 26 vCPU-minutes."]}}